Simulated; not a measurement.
{"formula": "Sr2NiAs3", "space_group": "Fmmm", "property": "electric field gradients and quadrupole couplings", "method": {"name": "r²SCAN", "program": "our DFT code", "known_error": "In our tests on 74 crystals, 83 quadrupole couplings of various elements lay typically 10% from the measured ones, and within 25% four times in five, though small ones can be far off."}, "notes": ["The gradients are for atoms at rest. Vzz is the tensor's principal value of largest size. A coupling is the size of eQVzz/h, for the isotope's tabulated quadrupole moment Q (Stone, IAEA, INDC(NDS)-0833, 2021). A site's number counts its element's sites in the structure's order.", "The gradient at Ni is less sure than the known error says. In our repeats of gradients over 0.3 × 10²¹ V/m² that passed our other checks, our DFT code's and VASP's sizes differed by over a quarter at 17 of 48 sites of Ni and 12 of 44 of Ir, against 4% of all others."], "caution": "Some of these results are doubtful; see the notes after them.", "values": {"sites": {"Sr1": {"Vzz_1e21_V_per_m2": -1.2, "asymmetry": 0.56, "isotope": "87Sr", "quadrupole_coupling_size_MHz": 8.85, "highest_NQR_line_MHz": 1.44}, "Sr2": {"Vzz_1e21_V_per_m2": 5.09, "asymmetry": 0.3, "isotope": "87Sr", "quadrupole_coupling_size_MHz": 37.6, "highest_NQR_line_MHz": 6.22}, "Ni": {"Vzz_1e21_V_per_m2": 4.41, "asymmetry": 0.42, "isotope": "61Ni", "quadrupole_coupling_size_MHz": 17.3, "highest_NQR_line_MHz": 8.89}, "As1": {"Vzz_1e21_V_per_m2": 34.8, "asymmetry": 0.09, "Vzz_axis": "along b", "isotope": "75As", "quadrupole_coupling_size_MHz": 262, "highest_NQR_line_MHz": 131}, "As2": {"Vzz_1e21_V_per_m2": 16.3, "asymmetry": 0.62, "Vzz_axis": "towards a neighbouring As", "isotope": "75As", "quadrupole_coupling_size_MHz": 123, "highest_NQR_line_MHz": 65.1}}}, "structure": {"cell": {"a": 8.849, "b": 9.21, "c": 14.075}, "sites": [["Sr", "8f", 0.25, 0.25, 0.25], ["Sr", "8g", 0.2328, 0, 0], ["Ni", "8i", 0, 0, 0.3271], ["As", "8i", 0, 0, 0.1665], ["As", "16m", 0, 0.2091, 0.4129]], "relaxed_in": "r²SCAN", "starting_structure": "a calculated one from the Alexandria database"}, "ground_state": {"method": "r²SCAN", "program": "our DFT code", "energy_above_hull_meV_per_atom": 108, "magnetic_order": "none"}, "notes_on_the_results": {"notes": ["By Löwdin's projections, As1's p orbital along the axis of Vzz holds 0.92 electrons, and the two across it 1.40 each on average; As2's p orbital along the axis of Vzz holds 1.02 electrons, and the two across it 1.31 each on average. These counts move charge from anions to cations, so they compare only between sites with like neighbours, and to about 0.03 electron. In our tests such counts followed large changes of a gradient, but not always those of about 10%.", "At Sr1, Sr2 and Ni, a coarser mesh of k-points may change the gradient by up to a quarter, or by 0.04 × 10²¹ V/m² where it is small."]}, "run_times": {"this_property": ["Our DFT code, r²SCAN single point with electric field gradients, 2 runs (12 atoms): 21 s (360 k-points) and 29 s (720 k-points) on 16 vCPUs (Intel Xeon).", "Our DFT code, r²SCAN single point (12 atoms, 360 k-points): 27 s on 16 vCPUs (Intel Xeon).", "Together these used 21 vCPU-minutes."]}}